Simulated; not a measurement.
{"formula": "Cu2Au5Al2", "space_group": "P1", "property": "orbital make-up of the electronic states", "method": {"name": "r²SCAN, with Löwdin's projections of the states", "program": "our DFT code", "known_error": "In our tests on 61 crystals, our DFT code and VASP agreed within 0.05 eV on a centre and 1 point on a share nine times in ten, but another choice of orbitals often changes a share by 10 to 60% of itself, and typically moves a centre by 0.1 eV, or by 0.3 for an early metal's d and 0.7 for a metal's p."}, "notes": ["Our DFT code projects the states on free atoms' orbitals, made orthogonal by Löwdin's method, and our own script averages over energy, so counts and shares are approximate.", "A shell's centre is the mean energy of the middle 80% of its filled states, over all its element's atoms, and its marks are the means around their 10% and 90% points. Its count includes its share of the bonds, so a formally empty shell has one too.", "Energies are from the Fermi level, and states are counted down to −12 eV, or −17 for Al 3p. A shell may have gaps between its marks, so its centre is a mean and needn't be a level. Weight in a distant band can pull a mark far out, and the centre too.", "Densities of states are of both spins, and are converged to about 5%, except beside narrow peaks and in dips. Those at the Fermi level are averaged over about 0.1 eV, so beside a steep edge they take in its tail.", "These states are calculated without spin–orbit coupling, which would split Au 5d."], "caution": "Some of these results are doubtful; see the notes after them.", "values": {"filled_shells": {"Cu 3d": {"electrons_per_atom": 9.8, "centre_eV": -2.73, "lower_mark_eV": -4.5, "upper_mark_eV": -1.9}, "Au 5d": {"electrons_per_atom": 9.7, "centre_eV": -5.2, "lower_mark_eV": -6.9, "upper_mark_eV": -3.1}, "Al 3p": {"electrons_per_atom": 2.5, "centre_eV": -4.59, "lower_mark_eV": -8.3, "upper_mark_eV": -0.7}}, "states_at_the_fermi_level_per_eV_per_atom": 0.27, "mean_states_per_eV_per_atom_in_ranges_from_the_fermi_level": {"−1.5 to 0 eV": 0.32, "−0.3 to 0 eV": 0.28, "0 to 0.3 eV": 0.27, "0 to 1.5 eV": 0.25}, "shares_at_the_fermi_level_percent": {"Al 3p": 29, "Au 5d": 17, "Cu 3d": 8, "the rest": 46}, "states_at_the_fermi_level_per_eV_per_atom_of_its_element": {"Cu 3d": 0.097, "Au 5d": 0.081, "Al 3p": 0.35}}, "structure": {"cell": {"a": 5.734, "b": 7.297, "c": 7.507, "alpha": 113.66, "beta": 90.85, "gamma": 101.24}, "sites": [["Cu", "1a", 0, 0, 0], ["Cu", "1a", 0.095, 0.3501, 0.3266], ["Cu", "1a", 0.2291, 0.9324, 0.66], ["Cu", "1a", 0.5679, 0.2545, 0.6725], ["Au", "1a", 0.2388, 0.0268, 0.3438], ["Au", "1a", 0.3053, 0.3153, 0.966], ["Au", "1a", 0.3821, 0.5672, 0.6677], ["Au", "1a", 0.3956, 0.6769, 0.3275], ["Au", "1a", 0.4605, 0.9702, 0.9862], ["Au", "1a", 0.7159, 0.6774, 0.015], ["Au", "1a", 0.7438, 0.9393, 0.6688], ["Au", "1a", 0.749, 0.0613, 0.3407], ["Au", "1a", 0.8193, 0.3269, 0.0287], ["Au", "1a", 0.8865, 0.5744, 0.6377], ["Al", "1a", 0.0494, 0.2515, 0.6544], ["Al", "1a", 0.1661, 0.6576, -0.003], ["Al", "1a", 0.5496, 0.3477, 0.3196], ["Al", "1a", 0.9187, 0.6975, 0.3478]], "relaxed_in": "r²SCAN", "starting_structure": "a calculated one from the Alexandria database"}, "ground_state": {"method": "r²SCAN", "program": "our DFT code", "energy_above_hull_meV_per_atom": 39, "magnetic_order": "none"}, "notes_on_the_results": {"notes": ["Within 1.5 eV of the Fermi level the density of states, per eV and atom and averaged over about 0.1 eV, is highest (0.39) at the lower end of that range. Within 1.5 eV of the Fermi level it is lowest (0.23) at +1.25 eV.", "The rest of the states lies in shells that aren't named, such as most elements' outer s, or in no orbital, as between the atoms. At the Fermi level it is so large that the named shells are a poor description. Most metals' empty p shells aren't projected on, so their neighbours' counts and shares take in part of that weight."]}, "run_times": {"this_property": ["Our DFT code, r²SCAN single point with density of states (18 atoms, 210 k-points, 1,200-point k-mesh for the density of states): 8.3 min on 16 vCPUs (Intel Xeon)."]}}